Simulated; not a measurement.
{"formula": "LaCoGa", "space_group": "P2_1/c", "property": "magnetic ground state among collinear orders", "method": {"name": "r²SCAN", "program": "dft", "known_error": "On metals of V to Ni other than oxides and halides in our tests, it told rightly whether a magnet has a net moment or is an antiferromagnet in 82 of 96, made strong magnets' net moments 14% too large on average, and gave moments to 13 of 22 that have no magnetic order. Its competing phases and elements may have used any of our builds. Put on one zero, their energies agreed within 0.13 meV per atom in nine of ten, but about one magnetic run in fifty ended in another state."}, "notes": ["r²SCAN puts the magnetic metals Cr, Fe and Co too low in energy beside many of their compounds, so one that has been made can seem unstable, most of all where that element is among its competing phases."], "caution": "Some of these results are doubtful; see the notes after them.", "structure": {"cell": {"a": 6.034, "b": 6.19, "c": 8.499, "beta": 128.57}, "sites": [["La", "4e", 0.1808, 0.1402, 0.3988], ["Co", "4e", 0.3433, 0.6288, 0.3398], ["Ga", "4e", 0.3361, 0.6422, 0.6177]], "relaxed_in": "r²SCAN", "starting_structure": "a calculated one from the Alexandria database"}, "values": {"magnetic_order": "none", "kind_of_order_is_decided_in_this_method": true, "net_moment_μB_per_formula_unit": 0.0}, "ground_state": {"method": "r²SCAN", "program": "dft", "energy_above_hull_meV_per_atom": 69}, "notes_on_the_results": {"notes": ["Another structure of this formula, one built by analogy with a form of CeCoGa, in space group C2/m, lies 12 meV per atom below the crystal.", "No lower state came from starting with parallel or opposed spins. The first, coarse run had moments, which died in the relaxation."]}}